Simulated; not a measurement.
{"formula": "Na2MnNpCl8", "space_group": "P2/m", "property": "electric field gradients and quadrupole couplings", "method": {"name": "r²SCAN+U (U = 1.7 eV on Mn and 1 eV on Np)", "program": "dft", "known_error": "In our tests on 74 crystals, none a known magnet or with a U, 83 quadrupole couplings lay typically 10% from the measured ones, but small ones can be far off, and in four salts with nearly degenerate d orbitals Fe's Mössbauer splittings were mostly 1.6 to 3 times too large."}, "notes": ["The gradients are for atoms at rest. Vzz is the tensor's principal value of largest size. A coupling is the size of eQVzz/h, for the isotope's tabulated quadrupole moment Q (Stone, IAEA, INDC(NDS)-0833, 2021). A site's number counts its element's sites in the structure's order.", "Spin–orbit coupling is left out, which can move the gradients at and beside Np. In our tests it moved some heavy elements' by next to nothing, and Bi's in Bi₂Se₃ by over half.", "The gradients are those of the magnetic state, whose order, uneven filling of the orbitals or slight distortion can give a site a gradient or an asymmetry that the structure's symmetry forbids. Where it makes a site's atoms differ, the largest is given. An NQR line leaves out the hyperfine field of that order, which would split it.", "The remaining notes are on the crystal's structure and ground state.", "The ground state's moments on neptunium are the spins alone, without the orbital moments that spin–orbit coupling brings. The real moments on neptunium, and their order, may be quite different, or they may vanish.", "In our tests on five chlorides and bromides, the gap in r²SCAN with a U was up to 1.5 eV too narrow.", "r²SCAN+U can choose the wrong magnetic order, or give one to a crystal that really has none."], "caution": "The crystal's structure or ground state is in some doubt; see the notes after the results.", "values": {"sites": {"Na": {"Vzz_1e21_V_per_m2": 0.7, "asymmetry": 0.37, "isotope": "23Na", "quadrupole_coupling_size_MHz": 1.75, "highest_NQR_line_MHz": 0.893}, "Mn": {"Vzz_1e21_V_per_m2": -8.1, "asymmetry": 0.23, "isotope": "55Mn", "quadrupole_coupling_size_MHz": 64.6, "highest_NQR_line_MHz": 19.2}, "Np": {"Vzz_1e21_V_per_m2": null}, "Cl1": {"Vzz_1e21_V_per_m2": 9.1, "asymmetry": 0.29, "Vzz_axis": "towards a neighbouring Mn", "isotope": "35Cl", "quadrupole_coupling_size_MHz": 18.0, "highest_NQR_line_MHz": 9.11}, "Cl2": {"Vzz_1e21_V_per_m2": 5.88, "asymmetry": 0.31, "Vzz_axis": "towards a neighbouring Np", "isotope": "35Cl", "quadrupole_coupling_size_MHz": 11.6, "highest_NQR_line_MHz": 5.9}, "Cl3": {"Vzz_1e21_V_per_m2": -6.79, "asymmetry": 0.4, "Vzz_axis": "at 88° to its shortest bond (to Np)", "isotope": "35Cl", "quadrupole_coupling_size_MHz": 13.4, "highest_NQR_line_MHz": 6.89}}}, "structure": {"cell": {"a": 6.194, "b": 8.04, "c": 6.459, "beta": 93.93}, "sites": [["Na", "2i", 0, 0.2323, 0], ["Mn", "1g", 0.5, 0, 0.5], ["Np", "1h", 0.5, 0.5, 0.5], ["Cl", "2m", 0.2528, 0, 0.1985], ["Cl", "2n", 0.2376, 0.5, 0.1689], ["Cl", "4o", 0.2786, 0.2556, 0.6565]], "relaxed_in": "r²SCAN+U (U = 1.7 eV on Mn and 1 eV on Np)", "starting_structure": "a calculated one from the Alexandria database"}, "ground_state": {"method": "r²SCAN+U", "program": "dft", "energy_above_hull_meV_per_atom": 37, "magnetic_order": "ferromagnetic", "kind_of_order_is_decided_in_this_method": false}, "notes_on_the_results": {"notes": ["In 10²¹ V/m², Vzz comes out as +15.5 (asymmetry 0.01) at Np. That isn't given as a value, since the f shell may be partly filled, and this calculation can't be relied on for which of its orbitals are filled.", "By Löwdin's projections, Cl1's p orbital along the axis of Vzz holds 1.82 electrons, and the two across it 1.95 each on average; Cl2's p orbital along the axis of Vzz holds 1.73 electrons, and the two across it 1.87 each on average; Cl3's p orbital along the axis of Vzz holds 1.88 electrons, and the two across it 1.79 each on average. These counts move charge from anions to cations, so they compare only between sites with like neighbours, and to about 0.03 electron. In our tests an imbalance of under 0.2 electron followed the gradient poorly.", "The remaining notes are on the crystal's structure and ground state.", "The magnetic order is undecided, since the lowest states are too close to rank with confidence.", "The gap depends on the order: in r²SCAN+U and on the same k-points, another state, with opposed spins and no net moment, has a gap that is 0.12 eV wider.", "The electrons with a U may settle in several states, and this is the lowest that a search found in this cell."]}, "run_times": {"this_property": ["r²SCAN+U single point with electric field gradients (12 atoms, 128 k-points, spin-polarised): 36 s on 16 vCPUs (Intel Xeon).", "r²SCAN+U single point (12 atoms, 128 k-points, spin-polarised): 31 s on 16 vCPUs (Intel Xeon).", "Together these used 18 vCPU-minutes."]}}